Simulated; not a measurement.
{"formula": "Ir6Sn5B2", "space_group": "P-62m", "property": "optical response and colour of a metal", "method": {"name": "r²SCAN", "program": "dft", "known_error": "In our tests on 21 metals, its reflectance near 633 nm missed the measured one by 4 percentage points in the median, but by 19 to 28 in copper, TiN and AuAl₂, and in an earlier test by 38 in VN."}, "notes": ["The spectrum is that of independent particles, without local fields or spin–orbit coupling. The free electrons' damping isn't calculated, but taken as 0.1 eV. The transitions between bands are smeared by 0.1 eV, and their lifetimes, which would smooth peaks and dips, are left out.", "A reflectance is a flat surface's at normal incidence, and the colour is that of its mirror reflection in daylight. They and ε are means over polarisations. The film is free-standing and has that mean ε, and the sunlight is AM1.5G. The sphere is far smaller than the wavelength, and a value for a range is a mean over photon energy.", "The lowest plasmon is taken as the first energy at which ε₁ rises through zero with an ε₂ under 2, or under 5 if that zero is sharp. The strongest peak of energy loss can lie far higher. Over 8 eV ε₁ often grazes zero, so the plasmon can be many eV wide, and another zero could have counted. Its energy hasn't been tested against measurement."], "structure": {"cell": {"a": 6.645, "c": 5.611}, "sites": [["Ir", "6i", 0.2536, 0, 0.2456], ["Sn", "2c", "1/3", "2/3", 0], ["Sn", "3g", 0.597, 0, 0.5], ["B", "1a", 0, 0, 0], ["B", "1b", 0, 0, 0.5]], "relaxed_in": "r²SCAN", "starting_structure": "a measured one from the Crystallography Open Database"}, "values": {"unscreened_plasma_energy_of_free_electrons_eV": 3.24, "least_unscreened_plasma_energy_over_polarisations_eV": 2.93, "polarisation_of_plasmon_and_onset": "along c", "lowest_plasmon_eV": 20.57, "interband_onset_eV": null, "reflectance_percent": {"450 nm": 44, "550 nm": 46, "633 nm": 47, "650 nm": 48}, "permittivity_at_633_nm": {"ε1": 4.9, "ε2": 18}, "interband_ε2": {"0.5 eV": 24, "0.75 eV": 38, "1 eV": 36, "1.25 eV": 28, "1.5 eV": 17, "2 eV": 17, "3 eV": 13, "5 eV": 12}, "colour_CIELAB": {"L*": 73, "a*": -1, "b*": 2, "C*": 2}, "sunlight_absorbed_by_an_opaque_piece_percent": 49, "daylight_through_a_10_nm_film_percent": 28, "width_of_hyperbolic_range_eV": 0.0, "absorption_of_a_small_sphere_in_water_um2_per_um3": {"400 to 700 nm": 12, "700 to 1350 nm": 6.0}, "mean_interband_ε2_from_800_to_2500_nm": 30}, "ground_state": {"method": "r²SCAN", "program": "dft", "energy_above_hull_meV_per_atom": 0, "magnetic_order": "none"}, "notes_on_the_results": {"notes": ["The DFT code found the electrons' ground state again for the spectrum, with its own PAW datasets, at the structure that an earlier build had relaxed. The spectrum's ε₁ includes, at each photon energy, the part from the empty bands above those that are summed, and from the atoms' cores where their datasets allow that.", "The free electrons' plasma energy is 3.24 eV (2.9 across c and 3.8 along c). The plasmon is given for light polarised along c, where the crystal conducts best. That polarisation's ε₁ first rises through zero at 1.06 eV, but with an ε₂ of 8.5 that is too damped to count as a plasmon. The lowest zero that is sharp, or has little loss, is the plasmon at 20.57 eV.", "Up to 8 eV, the mean ε₂ of the transitions between bands has a local peak of 38 at 0.8 eV. For light polarised along c, the ε₂ of the transitions between bands is already over 1 at 0.3 eV, the lowest energy that is looked at, so no onset is given. A clear window, in which it stays under 1 just above the plasmon, is looked for only where the plasmon lies under 5 eV.", "At 633 nm, by axis, ε is 3.2 + 21i across c and 8.4 + 9.8i along c. Depending on the polarisation, it reflects 53% across c and 36% along c, a contrast of 17 points.", "The absorption of a small sphere of it in water has no strong, clear peak between 0.5 and 5 eV, but rises to 41 μm² per μm³ by 5 eV. The sphere's plasmon needs ε₁ near −3.5 and a small ε₂.", "From 0.39 eV to 1.05 eV, ε₁ is negative for one polarisation and positive for another, and that is the widest of several such stretches. But to count as hyperbolic it has to be larger in size than ε₂ in both, and no such range is 0.05 eV wide. Within that stretch it comes nearest at 0.52 eV, where ε is 33 + 36i across c and −56 + 26i along c."]}, "run_times": {"this_property": ["r²SCAN single point with independent-particle optics (13 atoms, 392 k-points, 97 empty bands, k·p interpolation between the k-points): 37 s on 16 vCPUs (Intel Xeon)."]}}